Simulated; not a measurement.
{"formula": "Rb2ScSi4O10F", "space_group": "I4/m", "property": "refractive index and optical absorption", "method": {"name": "r²SCAN by independent particles, moved to HSE06's gap, without excitons, local fields, phonons or spin–orbit coupling", "program": "dft", "known_error": "In our tests on 54 crystals with direct gaps over 1.2 eV, it missed the refractive index measured below the gap by 3% on average, while Abbe numbers were about a quarter too high, and absorption near the edge was often only half the measured."}, "notes": ["The onsets share the error of HSE06's gap. In our tests on 19 crystals other than halides to which it gave over 6 eV, HSE06 missed the measured gap, mostly an edge of absorption, by 0.65 eV on average, and was usually too narrow.", "The remaining notes are on the crystal's structure and ground state.", "The gap in r²SCAN is typically 20 to 30% too narrow, by our tests."], "structure": {"cell": {"a": 11.3, "c": 8.328}, "sites": [["Rb", "8h", 0.1866, 0.191, 0], ["Sc", "4e", 0, 0, 0.2572], ["Si", "16i", 0.009, 0.6863, 0.3097], ["O", "8h", 0.1794, 0.4582, 0], ["O", "16i", 0.0006, 0.8164, 0.2415], ["O", "16i", 0.1156, 0.3849, 0.284], ["F", "2a", 0, 0, 0], ["F", "2b", 0, 0, 0.5]], "relaxed_in": "r²SCAN", "starting_structure": "a measured one from the Crystallography Open Database"}, "values": {"refractive_index_at_long_wavelengths": 1.56, "electronic_permittivity": 2.44, "refractive_index_at_589_nm": 1.57, "refractive_index_at_589_nm_by_polarisation": {"across c": 1.58, "along c": 1.56}, "birefringence_at_long_wavelengths": 0.022, "birefringence_at_589_nm": 0.025, "abbe_number": 70, "onset_of_direct_absorption_at_1_per_μm_eV": 7.35, "onset_above_band_gap_eV": 0.74, "onset_of_direct_absorption_at_10_per_μm_eV": 7.65, "direct_absorption_at_589_nm_per_μm": 0, "efficiency_of_an_ideal_solar_cell_0.5_μm_thick_by_direct_absorption_percent": 0.0}, "ground_state": {"method": "r²SCAN", "program": "dft", "energy_above_hull_meV_per_atom": 0, "magnetic_order": "none"}, "notes_on_the_results": {"notes": ["Every transition is moved up by 1.14 eV, which makes the least direct gap 6.67 eV, as in HSE06. The band gap in HSE06 is 6.61 eV, and without phonons nothing is absorbed between the two.", "The transition across r²SCAN's least direct gap, at Γ, is forbidden or nearly so: its Kane energy 2|p|²/m is under 0.01 eV. The first transition at that point whose mean Kane energy is 1 eV or more lies 1.21 eV higher.", "Direct absorption that is under 1 per μm, but can still matter in a thick piece, begins at the least direct gap of 6.67 eV.", "Some polarisation reaches 1 per μm at 7.32 eV, and at 7.44 eV all of them do, a spread of 0.12 eV. By axis, it is first reached at 7.32 eV across c and 7.44 eV along c.", "Up to 14 eV, the mean ε₂, smoothed by 0.1 eV, has peaks of 2.4 at 8.0 eV, 1.9 at 10.1 eV and 2.5 at 11.5 eV."]}, "run_times": {"this_property": ["HSE06 single point with band energies (36 atoms, 3×3×3 k-mesh, bands at 4 k-points): 35 s on 16 vCPUs (AMD EPYC).", "r²SCAN single point with independent-particle optics (36 atoms, 32 k-points, 16-point k-mesh for the optics, 242 bands, k·p interpolation between the k-points): 2.0 min on 4 vCPUs (AMD EPYC).", "r²SCAN single point with independent-particle optics (36 atoms, 32 k-points, 1 k-point for the optics, 86 empty bands): 36 s on 4 vCPUs (AMD EPYC).", "Together these used 20 vCPU-minutes."]}}